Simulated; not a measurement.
{"formula": "Ga8SbAs7", "space_group": "F-43m", "property": "Raman spectrum", "method": {"name": "harmonic modes at Γ, from force constants, Born charges and Raman tensors by perturbation theory in r²SCAN, with Placzek's formula for a powder's areas at 532 nm and 300 K, off resonance", "program": "The DFT code, with our own scripts for the modes, their symmetries and their areas", "known_error": "In our tests on 40 insulators, half of 110 measured Raman lines were met within 1.4%, and nine in ten within 7%."}, "notes": ["Strongest means of largest area. Widths aren't calculated, and a narrow line may stand taller.", "Only a few kinds of bond are examined in naming a mode's motion, so it may also stretch others.", "The values leave out spin–orbit coupling.", "The remaining notes are on the crystal's structure and ground state.", "With spin–orbit coupling a gap in r²SCAN is usually too narrow, so it needn't be nearer the real one than the gap without."], "caution": "Some of these results are doubtful; see the notes after them.", "values": {"lines_allowed_by_symmetry": 14, "strongest_line_cm-1": null, "strongest_line_percent_of_area": null, "strongest_line_efficiency_1e-9_per_cm_per_sr": null, "total_efficiency_1e-9_per_cm_per_sr": null, "lines": [{"frequency_cm-1": 57, "symmetry": "T2", "area_percent_of_strongest": null, "kinetic_energy_and_motion": "Ga 43%, Sb 33%, As 23%"}, {"frequency_cm-1": 62, "symmetry": "E", "area_percent_of_strongest": null, "kinetic_energy_and_motion": "Ga 52%, As 48%"}, {"frequency_cm-1": 79, "symmetry": "T2", "area_percent_of_strongest": null, "kinetic_energy_and_motion": "Ga 56%, As 38%"}, {"frequency_cm-1": 199, "symmetry": "T2", "area_percent_of_strongest": null, "kinetic_energy_and_motion": "Ga 42%, As 41%, Sb 18%"}, {"frequency_cm-1": 209, "symmetry": "A1", "area_percent_of_strongest": null, "kinetic_energy_and_motion": "As 58%, Ga 42%"}, {"frequency_cm-1": 213, "symmetry": "T2", "area_percent_of_strongest": null, "kinetic_energy_and_motion": "As 88%"}, {"frequency_cm-1": 225, "symmetry": "T2", "area_percent_of_strongest": null, "kinetic_energy_and_motion": "Ga 55%, As 41%; stretches Ga–As"}, {"frequency_cm-1": 227, "symmetry": "A1", "area_percent_of_strongest": null, "kinetic_energy_and_motion": "Ga 66%, As 34%; stretches Ga–As"}, {"frequency_cm-1": 228, "symmetry": "E", "area_percent_of_strongest": null, "kinetic_energy_and_motion": "Ga 98%"}, {"frequency_cm-1": 241, "symmetry": "A1", "area_percent_of_strongest": null, "kinetic_energy_and_motion": "Ga 93%; stretches Ga–Sb"}, {"frequency_cm-1": 242, "symmetry": "T2", "area_percent_of_strongest": null, "kinetic_energy_and_motion": "Ga 49%, As 42%; stretches Ga–As"}, {"frequency_cm-1": 249, "symmetry": "T2", "area_percent_of_strongest": null, "kinetic_energy_and_motion": "Ga 53%, As 39%; stretches Ga–As"}, {"frequency_cm-1": 251, "symmetry": "E", "area_percent_of_strongest": null, "kinetic_energy_and_motion": "Ga 50%, As 50%; stretches Ga–As"}, {"frequency_cm-1": 260, "symmetry": "T2", "area_percent_of_strongest": null, "kinetic_energy_and_motion": "Ga 52%, As 45%; stretches Ga–As"}], "optical_modes_by_where_symmetry_allows_them": {"Raman": "3A1 + 3E", "Raman and infrared": "8T2", "neither Raman nor infrared": "4T1"}, "mean_electronic_permittivity": 12.45}, "structure": {"cell": {"a": 11.455}, "sites": [["Ga", "16e", 0.1295, 0.1295, 0.1295], ["Ga", "16e", 0.6247, 0.6247, 0.6247], ["Sb", "4a", 0, 0, 0], ["As", "4b", 0.5, 0.5, 0.5], ["As", "24g", 0.0001, 0.25, 0.25]], "relaxed_in": "r²SCAN", "starting_structure": "an ordered model of a disordered alloy, made by putting other elements into a structure from the Materials Project or the Crystallography Open Database and relaxing it with the learned potential PET-OMat"}, "ground_state": {"method": "r²SCAN", "program": "dft", "energy_above_hull_meV_per_atom": 18, "magnetic_order": "none"}, "notes_on_the_results": {"notes": ["In r²SCAN the least direct gap is only 0.55 eV, under our limit of 0.7 eV, below which a response of third order depends strongly on the gap, and may not be converged. So the lines' areas are unsettled, and nothing that rests on them counts as a value.", "By the unsettled areas, the line of largest area, at 260 cm⁻¹ and of symmetry T2, has an efficiency of 13299 × 10⁻⁹ per cm and steradian, and 73% of the area of all the transverse lines. Together, they have 18201 × 10⁻⁹ per cm and steradian.", "With a least direct gap of only 0.55 eV in r²SCAN, the Raman strengths are rough, and in our test a gap of 1.2 eV gave ZnO the wrong strongest line. They grow fast as a gap narrows, so any error in the gap shows in them, and a laser of 2.33 eV that is near the real gap, or above it, gives other strengths, by resonance.", "Polar modes are given at their transverse frequencies, with only the Raman area that is scattered within about 15 cm⁻¹ of those. Their longitudinal and oblique waves scatter at other frequencies, up to 278 cm⁻¹, and are left out of the lines, the total and the shares.", "A separate calculation of its harmonic spectrum, by frozen waves, found no imaginary mode at its own wavevectors.", "The remaining notes are on the crystal's structure and ground state.", "Without spin–orbit coupling, a narrow gap in r²SCAN of a compound of Sb, Te, Hg or Tl can be too wide as well as too narrow."]}, "run_times": {"this_property": ["r²SCAN DFPT Γ-point phonons, permittivity and Born charges with their ground state (16 atoms, 5×5×5 k-mesh, further k-points of its own for the field's response): 2.5 min on 16 vCPUs (AMD EPYC).", "r²SCAN DFPT Raman tensors and χ⁽²⁾ with their ground state (16 atoms, 3×3×3 k-mesh, 5×5×5 k-mesh for the density and further k-points of its own for the field's response): 11 min on 16 vCPUs (AMD EPYC).", "Together these used 3.5 vCPU-hours."]}}